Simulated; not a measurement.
{"formula": "Na2In2GeS6", "space_group": "Cc", "property": "an insulator's quasiparticle gap, with spin–orbit coupling", "method": {"name": "G₀W₀ with spin–orbit coupling, starting from the crystal as relaxed in r²SCAN+rVV10", "program": "dft", "run_in": "G₀W₀ with spin–orbit coupling", "as_run": ["G₀W₀ from r²SCAN, by the DFT code, on the structure that r²SCAN+rVV10 relaxed in the DFT code, with the screening's full dependence on frequency and without phonons. Each band edge is then moved as spin–orbit coupling moves it in r²SCAN."], "by_quantity": ["band gap, least direct gap: G₀W₀ from r²SCAN, plus r²SCAN's shift by spin–orbit coupling"], "in_general": "One step of many-body perturbation theory corrects the band edges, usually r²SCAN's. With elements beyond Ni, each then moves as spin–orbit coupling moves it in r²SCAN. Excitons and phonons are left out. On 23 heavy-atom crystals it missed measured gaps by 0.2 eV on average and 0.9 at worst, mostly too wide. Beyond those, CsF's was 0.8 too narrow. Copper's filled d levels make gaps about 1 eV too narrow, probably partly because our basis is incomplete. The DFT code calculates the quasiparticle levels, and r²SCAN's with and without the coupling. Our own scripts extrapolate the first in plane waves and k-points, interpolate them onto the crystal's denser bands, and add the coupling's effect.", "caveats": ["No parameter was fitted to measurement, but r²SCAN is G₀W₀'s usual start here because it came nearest to measured gaps in tests, which may have included this crystal."]}, "notes": ["G₀W₀ from r²SCAN, by the DFT code, on the structure that r²SCAN+rVV10 relaxed in the DFT code, with the screening's full dependence on frequency and without phonons. Each band edge is then moved as spin–orbit coupling moves it in r²SCAN."], "structure": {"cell": {"a": 12.164, "b": 7.771, "c": 12.294, "beta": 109.05}, "sites": [["Na", "4a", 0, 0.0754, 0], ["Na", "4a", 0.2203, 0.3023, 0.6684], ["In", "4a", 0.0396, 0.4184, 0.3131], ["In", "4a", 0.3543, 0.0649, 0.0073], ["Ge", "4a", 0.2927, 0.2241, 0.2538], ["S", "4a", 0.02, 0.2758, 0.4832], ["S", "4a", 0.2156, 0.0022, 0.8099], ["S", "4a", 0.2173, 0.2526, 0.0655], ["S", "4a", 0.251, 0.4558, 0.3399], ["S", "4a", 0.4169, 0.1965, 0.626], ["S", "4a", 0.4843, 0.2294, 0.3021]], "relaxed_in": "r²SCAN+rVV10", "starting_structure": "a measured one from the Crystallography Open Database"}, "values": {"band_gap_by_G₀W₀_plus_r²SCAN's_shift_by_spin–orbit_coupling_in_eV": 4.08, "least_direct_gap_by_G₀W₀_plus_r²SCAN's_shift_by_spin–orbit_coupling_in_eV": 4.08, "excess_of_the_least_direct_gap_over_the_band_gap_by_G₀W₀_plus_r²SCAN's_shift_by_spin–orbit_coupling_in_eV": 0}, "notes_on_the_results": {"notes": ["Band gap in G₀W₀, with spin–orbit coupling: 4.08 eV, direct, at Γ. Other k-points, in another valley or along a flat band, lie so near an edge in energy that whether the gap is direct is too close to tell. Without the coupling the band gap is 4.09 eV. The steps and the error that follow are of that gap.", "In r²SCAN without rVV10, G₀W₀'s two edge states lie 2.84 eV apart. That is 0.09 eV more than r²SCAN's gap, so they aren't both r²SCAN's own band edges. With bare exact exchange in place of r²SCAN's exchange and correlation they would lie 9.7 eV apart, so screening takes back 5.6 eV. The quasiparticles' weights Z are 0.77 at the top and 0.81 at the bottom.", "Convergence: 15 k-points, with the screening and the empty bands cut off at 100 eV, give an unconverged 4.03 eV. Extrapolating the mesh, from 4 and 15 points, changes that by +0.03 eV. Extrapolating the basis, by runs with harder PAW files and cutoffs of up to 260 eV on a coarser mesh, and by a remainder that is fitted to higher cutoffs in small cells, changes it by +0.03 eV. The numerical error is about ±0.06 eV, mostly from the basis."], "on_the_method": {"caveats": ["The numerical error is about ±0.06 eV, mostly from the basis."], "uncertainty_of_the_calculation": {"band gap": "0.06 eV"}}}, "run_times": {"this_calculation": ["G₀W₀@r²SCAN quasiparticle energies with their ground state, 2 runs (22 atoms): 17 s (4 k-points, 1,341 bands, 100 eV screening cutoff) and 3.5 min (2 k-points, 2,753 bands, 165 eV screening cutoff) on 16 vCPUs (AMD EPYC).", "G₀W₀@r²SCAN quasiparticle energies with their ground state, 2 runs (22 atoms): 35 s (15 k-points, 1,341 bands, 100 eV screening cutoff) and 2.4 min (2 k-points, 5,339 bands, 260 eV screening cutoff) on 60 vCPUs (AMD EPYC).", "G₀W₀@r²SCAN quasiparticle energies with their ground state, 2 runs (22 atoms, 2 k-points): 36 s (1,341 bands, 100 eV screening cutoff) and 1.7 min (1,452 bands, 105 eV screening cutoff) on 4 vCPUs (AMD EPYC).", "r²SCAN+rVV10 single point with band energies (22 atoms, 24 k-points, bands at 5 k-points): 11 s on 16 vCPUs (Intel Xeon).", "r²SCAN+rVV10 single point with band energies (22 atoms, 24 k-points, bands at 1 k-point): 16 s on 4 vCPUs (AMD EPYC).", "r²SCAN single point (22 atoms, 24 k-points): 22 s on 4 vCPUs (AMD EPYC).", "r²SCAN single point (22 atoms, 75 k-points): 23 s on 16 vCPUs (AMD EPYC).", "r²SCAN single point with band energies (22 atoms, 24 k-points, bands at 54 k-points): 17 s on 16 vCPUs (AMD EPYC).", "r²SCAN single point with band energies, 2 runs (22 atoms, 24 k-points): 14 s (bands at 1 k-point) and 23 s (bands at 5 k-points) on 4 vCPUs (AMD EPYC).", "r²SCAN+SOC single point with band energies (22 atoms, 24 k-points, with a search for the band edges over many further k-points): 77 s on 16 vCPUs (Intel Xeon).", "Together these used 4.8 vCPU-hours."]}}